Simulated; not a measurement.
{"formula": "Ta7Nb9", "space_group": "Pm-3m", "property": "relaxed structure and formation energy", "method": {"name": "r²SCAN", "program": "dft", "known_error": "On alloys and other crystals with few anions or none in our tests, it missed measured formation enthalpies by 0.05 eV per atom and volumes by 1.5% on average. Its competing phases and elements may have used any of our builds. Put on one zero, their energies agreed within 0.13 meV per atom in nine of ten, but about one magnetic run in fifty ended in another state."}, "notes": ["A learned potential took the relaxation's first steps, and DFT finished it. No distortion of lower symmetry was looked for, except any that an order of spins or orbitals brings, so the crystal may be unstable against one.", "The values with spin–orbit coupling rest on a further run, with no atom moved. All the others leave it out.", "The hull is built from a list of measured and predicted phases of these elements, in the same method. Most of those were relaxed by a learned potential and then loosely by DFT, which in a few left the potential's cell as it was.", "In our tests the cohesive energies of 22 transition metals missed by 0.4 eV per atom on average, and a compound carries its elements' errors in proportion.", "The states at the Fermi level are averaged over about 0.1 eV.", "A label such as Ta1 counts that element's sites, in the structure's order.", "The formation energy is relative to bcc Ta and bcc Nb.", "Our list of phases has no other structure of this formula, so none was compared."], "values": {"formation_energy_eV_per_atom": 0.005, "energy_above_hull_meV_per_atom": 11, "cohesive_energy_eV_per_atom": 7.09, "band_gap_eV": 0.0, "states_at_fermi_level_per_eV_per_atom": 1.34, "unenhanced_sommerfeld_coefficient_mJ_per_K2_per_mol_of_atoms": 3.16, "density_g_per_cm3": 12.09, "volume_Å3_per_atom": 18.06, "magnetic_order": "none", "formation_energy_with_spin_orbit_eV_per_atom": 0.0, "band_gap_with_spin_orbit_eV": 0.0, "states_at_fermi_level_with_spin_orbit_per_eV_per_atom": 1.34, "dimensions_of_bonding": 3, "is_polar": false, "nearest_neighbours_Å": {"Nb–Nb": 2.86, "Ta–Nb": 2.86}, "neighbours": {"Ta1": "8 Nb at 2.87 Å and 6 Ta at 3.31 Å", "Ta2": "10 Nb (8 at 2.86 and 2 at 3.31 Å) and 4 Ta at 3.31 Å", "Ta3": "8 Nb at 2.86 Å and 6 Ta at 3.31 Å", "Nb1": "8 Nb at 2.86 Å and 6 Ta at 3.31 Å", "Nb2": "7 Nb (1 at 2.86, 3 at 3.30 and 3 at 3.31 Å) and 7 Ta (6 at 2.86 and 1 at 2.87 Å)"}, "lowest_mixture_of_other_formulas": [{"formula": "Ta2Nb3", "space_group": "C2/m", "share_of_atoms": 0.938, "formation_energy_eV_per_atom": -0.005, "structure_is_by_analogy": true}, {"formula": "Ta", "space_group": "P-42_1m", "share_of_atoms": 0.062, "formation_energy_eV_per_atom": -0.01, "lies_below_the_elements_reference": true, "structure_is_from": "the Materials Project"}], "energy_above_that_mixture_meV_per_atom": 11}, "structure": {"cell": {"a": 6.611}, "sites": [["Ta", "1a", 0, 0, 0], ["Ta", "3c", 0, 0.5, 0.5], ["Ta", "3d", 0.5, 0, 0], ["Nb", "1b", 0.5, 0.5, 0.5], ["Nb", "8g", 0.2503, 0.2503, 0.2503]], "relaxed_in": "r²SCAN", "before_relaxation": {"source": "a guess, made by putting other elements into another crystal's structure, and relaxing or resizing it with learned potentials", "space_group": "Pm-3m", "cell": {"a": 6.63}, "sites": [["Ta", "1a", 0, 0, 0], ["Ta", "3c", 0, 0.5, 0.5], ["Ta", "3d", 0.5, 0, 0], ["Nb", "1b", 0.5, 0.5, 0.5], ["Nb", "8g", 0.2502, 0.2502, 0.2502]]}}, "notes_on_the_results": {"notes": ["The relaxed crystal is itself among the listed phases, one built by analogy with a form of Nb₉Mo₇.", "No lower state came from starting with parallel or opposed spins."]}, "run_times": {"relaxation_and_ground_state": ["The learned potential PET-MAD, first guess at the structure, which DFT may not use (16 atoms): 8 s on 4 vCPUs (AMD EPYC).", "r²SCAN single point, 17 runs (16 atoms): from 9 s (108 k-points, light settings) to 24 s (108 k-points, spin-polarised, light settings) on 4 vCPUs (AMD EPYC), summing to 4.2 min.", "r²SCAN single point, 3 runs (32 atoms, 4×4×4 k-mesh, spin-polarised, light settings): 17 to 24 s each on 16 vCPUs (AMD EPYC), summing to 58 s.", "r²SCAN relaxation (16 atoms, 128 k-points, 4 steps): 9 s on 16 vCPUs (AMD EPYC).", "r²SCAN single point with band energies (16 atoms, 256 k-points, bands at 48 k-points): 11 s on 16 vCPUs (AMD EPYC).", "r²SCAN single point with density of states (16 atoms, 54 k-points, 432-point k-mesh for the density of states): 20 s on 4 vCPUs (AMD EPYC).", "r²SCAN+SOC single point with density of states (16 atoms, 54 k-points, 432-point k-mesh for the density of states): 17 s on 16 vCPUs (AMD EPYC).", "Together these used 44 vCPU-minutes."]}}